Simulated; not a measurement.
{"formula": "LaRh2AsP", "space_group": "P4/nmm", "property": "electric field gradients and quadrupole couplings", "method": {"name": "r²SCAN", "program": "dft", "known_error": "In our tests on 74 crystals, none a known magnet or with a U, 83 quadrupole couplings lay typically 10% from the measured ones, but small ones can be far off, and in four salts with nearly degenerate d orbitals Fe's Mössbauer splittings were mostly 1.6 to 3 times too large."}, "notes": ["The gradients are for atoms at rest. Vzz is the tensor's principal value of largest size. A coupling is the size of eQVzz/h, for the isotope's tabulated quadrupole moment Q (Stone, IAEA, INDC(NDS)-0833, 2021). A site's number counts its element's sites in the structure's order.", "The gradients are those of the magnetic state, whose order, uneven filling of the orbitals or slight distortion can give a site a gradient or an asymmetry that the structure's symmetry forbids. Where it makes a site's atoms differ, the largest is given. An NQR line leaves out the hyperfine field of that order, which would split it."], "caution": "Some of these results are doubtful; see the notes after them.", "structure": {"origin_choice": 2, "cell": {"a": 4.262, "c": 9.771}, "sites": [["La", "2c", 0.25, 0.25, 0.2501], ["Rh", "2a", 0.75, 0.25, 0], ["Rh", "2c", 0.25, 0.25, 0.6291], ["As", "2b", 0.75, 0.25, 0.5], ["P", "2c", 0.25, 0.25, 0.8707]], "relaxed_in": "r²SCAN", "starting_structure": "a calculated one from the Open Quantum Materials Database"}, "values": {"sites": {"La": {"Vzz_1e21_V_per_m2": 3.31, "asymmetry": 0.0, "isotope": "139La", "quadrupole_coupling_size_MHz": 16.5, "highest_NQR_line_MHz": 3.53}, "Rh1": {"Vzz_1e21_V_per_m2": -4.41, "asymmetry": 0.0}, "Rh2": {"Vzz_1e21_V_per_m2": -3.11, "asymmetry": 0.0}, "As": {"Vzz_1e21_V_per_m2": -10.1, "asymmetry": 0.0, "Vzz_axis": "along c", "isotope": "75As", "quadrupole_coupling_size_MHz": 76.1, "highest_NQR_line_MHz": 38.1}, "P": {"Vzz_1e21_V_per_m2": -1.07, "asymmetry": 0.0}}}, "ground_state": {"method": "r²SCAN", "program": "dft", "energy_above_hull_meV_per_atom": 116, "magnetic_order": "ferromagnetic", "kind_of_order_is_decided_in_this_method": false}, "notes_on_the_results": {"notes": ["By Löwdin's projections, As's p orbital along the axis of Vzz holds 1.26 electrons, and the two across it 1.10 each on average. These counts move charge from anions to cations, so they compare only between sites with like neighbours, and to about 0.03 electron. In our tests an imbalance of under 0.2 electron followed the gradient poorly.", "At La, Rh1, Rh2 and P, a coarser mesh of k-points may change the gradient by up to a quarter, or by 0.04 × 10²¹ V/m² where it is small.", "The remaining notes are on the crystal's structure and ground state.", "The magnetic order is undecided, since the lowest states are too close to rank with confidence. DFT often gives a metal weak moments that the real one lacks, so this one's may not be real.", "The ground state leaves out spin–orbit coupling, which is strong on Rh, and can change or remove the moments, and with them the order and any gap."]}, "run_times": {"this_property": ["r²SCAN single point with electric field gradients, 2 runs (10 atoms, spin-polarised): 35 s (1,024 k-points) and 44 s (2,250 k-points) on 16 vCPUs (AMD EPYC).", "r²SCAN single point (10 atoms, 512 k-points, spin-polarised): 20 s on 16 vCPUs (AMD EPYC).", "Together these used 26 vCPU-minutes."]}}